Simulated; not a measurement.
{"formula": "CsCdCo2Br8", "space_group": "R-3", "property": "relaxed structure and formation energy", "method": {"name": "r²SCAN+U+rVV10 (U = 2.3 eV on Co)", "program": "dft", "known_error": "On oxides and halides with a U in our tests, it missed measured formation enthalpies by 0.03 eV per atom and volumes by 2% on average. Its competing phases and elements may have used any of our builds. Put on one zero, their energies agreed within 0.13 meV per atom in nine of ten, but about one magnetic run in fifty ended in another state."}, "notes": ["A learned potential took the relaxation's first steps, and DFT finished it. No distortion of lower symmetry was looked for, except any that an order of spins or orbitals brings, so the crystal may be unstable against one.", "The hull is built from a list of measured and predicted phases of these elements, in the same method. Most of those were relaxed by a learned potential and then loosely by DFT, which in a few left the potential's cell as it was.", "The energies of the metals with a U, and of O₂, F₂ and Cl₂, each have a shift that is fitted to measured formation enthalpies.", "The states at the Fermi level are averaged over about 0.1 eV.", "A label such as Br1 counts that element's sites, in the structure's order.", "The formation energy is relative to bcc Cs, hcp Cd, Co's fitted energy and solid Br₂.", "Our list of phases has no other structure of this formula, so none was compared.", "r²SCAN+U+rVV10 can choose the wrong magnetic order, or give one to a crystal that really has none."], "caution": "Some of these results are doubtful; see the notes after them.", "structure": {"cell": {"a": 6.691, "c": 28.226}, "sites": [["Cs", "3a", 0, 0, 0], ["Cd", "3b", 0, 0, 0.5], ["Co", "6c", 0, 0, 0.2487], ["Br", "6c", 0, 0, 0.3327], ["Br", "18f", 0.0115, 0.3472, 0.777]], "relaxed_in": "r²SCAN+U+rVV10 (U = 2.3 eV on Co)", "before_relaxation": {"source": "a calculated one from the Alexandria database", "space_group": "R-3", "cell": {"a": 6.829, "c": 30.483}, "sites": [["Cs", "3a", 0, 0, 0], ["Cd", "3b", 0, 0, 0.5], ["Co", "6c", 0, 0, 0.2446], ["Br", "6c", 0, 0, 0.321], ["Br", "18f", 0.0013, 0.332, 0.7787]]}}, "values": {"formation_energy_eV_per_atom": -0.874, "energy_above_hull_meV_per_atom": 93, "band_gap_eV": 0.0, "states_at_fermi_level_per_eV_per_atom": 0.89, "unenhanced_sommerfeld_coefficient_mJ_per_K2_per_mol_of_atoms": 2.1, "density_g_per_cm3": 4.56, "volume_Å3_per_atom": 30.4, "magnetic_order": "antiferromagnetic", "kind_of_order_is_decided_in_this_method": true, "net_moment_μB_per_formula_unit": 0.0, "dimensions_of_bonding": 3, "is_polar": false, "nearest_neighbours_Å": {"Co–Br": 2.37, "Cd–Br": 2.76, "Cs–Br": 3.78}, "neighbours": {"Cs": "12 Br (6 at 3.78 and 6 at 3.86 Å) [CsBr₁₂ cuboctahedron]", "Cd": "6 Br at 2.76 Å [CdBr₆ octahedron]", "Co": "4 Br (1 at 2.37 and 3 at 2.40 Å) [CoBr₄ tetrahedron]", "Br1": "1 Co at 2.37 Å and 3 Cs at 3.86 Å", "Br2": "1 Co at 2.40 Å, 1 Cd at 2.76 Å (Co–Br–Cd 121°) and 1 Cs at 3.78 Å"}, "lowest_mixture_of_other_formulas": [{"formula": "CoBr2", "space_group": "P-3m1", "share_of_atoms": 0.333, "formation_energy_eV_per_atom": -0.679, "structure_is_from": "the Materials Project"}, {"formula": "CsCoBr3", "space_group": "P6_3/mmc", "share_of_atoms": 0.278, "formation_energy_eV_per_atom": -1.277, "structure_is_by_analogy": true}, {"formula": "CdBr2", "space_group": "P6_3mc", "share_of_atoms": 0.25, "formation_energy_eV_per_atom": -1.048, "structure_is_from": "the Materials Project"}, {"formula": "CsBr4", "space_group": "P2_1/c", "share_of_atoms": 0.139, "formation_energy_eV_per_atom": -0.894, "structure_is_by_analogy": true}], "energy_above_that_mixture_meV_per_atom": 93}, "notes_on_the_results": {"notes": ["Through its 6 Br, Cd shares corners with 6 Co. Through its 4 Br, Co shares corners with 3 Cd. That count leaves out Cs.", "Occupations of the d shells' natural orbitals, out of 1 for each spin, with U = 2.3 eV on Co: Co, majority 1.00 × 3, 0.99 × 2 and minority 0.97, 0.94, 0.15, 0.14, 0.13.", "The electrons with a U may settle in several states, and this is the lowest that a search found in this cell.", "Its Fermi level lies about 0.1 eV below a gap of about 2.7 eV, with 2 holes between them for every 24 atoms.", "The crystal comes out as a metal with its U, which suits insulators: a U favours moments, and an order of charges or orbitals that would open a gap can be missed."]}, "run_times": {"relaxation_and_ground_state": ["The learned potential PET-OMat, first guess at the structure, which DFT may not use (12 atoms): 10 s on 4 vCPUs (Intel Xeon).", "r²SCAN+U+rVV10 single point, 4 runs (12 atoms, spin-polarised): from 15 s to 1.7 min (both of those: 32 k-points) on 4 vCPUs (Intel Xeon), summing to 2.7 min.", "r²SCAN+U+rVV10 single point, 25 runs (spin-polarised): from 11 s (24 atoms, 12 k-points, light settings) to 86 s (24 atoms, 128 k-points) on 16 vCPUs (Intel Xeon), summing to 14 min.", "r²SCAN+U+rVV10 search for the lowest filling of the orbitals (12 atoms, 16 k-points, spin-polarised, light settings): 9.1 min on 4 vCPUs (Intel Xeon).", "r²SCAN+U+rVV10 search for the lowest filling of the orbitals (24 atoms, 6 k-points, spin-polarised, light settings): 53 s on 16 vCPUs (Intel Xeon).", "r²SCAN+U+rVV10 relaxation, 2 runs (12 atoms, 108 k-points, spin-polarised): 28 s (2 steps) and 34 s (7 steps) on 16 vCPUs.", "r²SCAN+U+rVV10 single point (12 atoms, 81 k-points, light settings): 24 s on 4 vCPUs (Intel Xeon).", "r²SCAN+U+rVV10 single point with band energies (24 atoms, 128 k-points, bands at 211 k-points, spin-polarised): 4.2 min on 16 vCPUs (Intel Xeon).", "Together these used 6.3 vCPU-hours."]}}